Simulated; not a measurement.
{"formula": "Mn5CrO8", "space_group": "C2/m", "property": "lattice thermal conductivity", "of": {"temperature_K": 600}, "method": {"name": "the phonons' Boltzmann equation with three-phonon, four-phonon and isotope scattering but none by spins, and wave-like tunnelling between branches, on forces from r²SCAN+U", "program": "The DFT code, phono3py 4.13 and FourPhonon 1.3, with our own scripts for the force constants", "known_error": "In our test of r²SCAN near 300 K on 44 crystals that are bonded in three dimensions, it lay typically 13% above single crystals' measured values and 50% above polycrystals', and one in ten was off by a factor of 2. None of those was a metal or a magnet, or held hydrogen."}, "notes": ["The crystal is taken as perfectly ordered, and any mixing of its elements on one kind of site, as in a solid solution, would usually lower the conductivity, and greatly if their masses differ widely.", "The conductivity is a mean over directions, for the perfect lattice as it is at 0 K, whether or not that survives to this temperature.", "The force constants were fitted to the forces in 50 randomly displaced supercells, with Born charges found by perturbation theory with PBEsol+U, on the crystal as relaxed in that, with a U of 2.8 eV on Cr and 3.9 eV on Mn.", "The strongest bonds set the cubic forces' share, which says little of a loosely held atom.", "The carriers' medians are weighted by the heat that each mode carries, and that of the free path needn't be the product of the other two. These medians follow whichever modes still carry the heat, so more scattering can raise them.", "Branches are counted from the lowest at each wavevector.", "The phonons' mesh has 490 wavevectors, and a listed mode's share of the heat is that of all its equivalent wavevectors together. The modes nearest Γ also stand for the longer waves that the mesh misses, so their shares, and those of the lowest frequencies, depend on the mesh.", "Tunnelling between branches is in the conductivity, and is left out of the shares of the heat and of the medians.", "An element's sites are numbered in the order in which the structure lists them.", "The heat capacity and the diffusivity too are the vibrations' alone.", "Wavevectors q are in the reciprocal axes of the conventional cell.", "The remaining notes are on the crystal's structure and ground state.", "In our tests on oxides, the gap in r²SCAN with a U missed measured ones by 0.5 eV on average, and was about as often too wide as too narrow.", "r²SCAN+U can choose the wrong magnetic order, or give one to a crystal that really has none."], "caution": "The crystal's structure or ground state is in some doubt; see the notes after the results.", "structure": {"cell": {"a": 10.77, "b": 5.831, "c": 5.86, "beta": 122.26}, "sites": [["Mn", "2a", 0, 0, 0], ["Mn", "4f", 0.25, 0.25, 0.5], ["Mn", "4i", 0.3718, 0, 0.1162], ["Cr", "2c", 0, 0, 0.5], ["O", "4i", 0.2238, 0, 0.6999], ["O", "4i", 0.2486, 0, 0.2841], ["O", "8j", 0.0056, 0.2236, 0.2495]], "relaxed_in": "r²SCAN+U (U = 1.7 eV on Mn and 1 eV on Cr)", "starting_structure": "a calculated one from the Materials Project"}, "values": {"conductivity_W_per_m_K": 6.0, "conductivity_by_axis_W_per_m_K": {"a": 5.5, "b": 6.5, "c": 6.7}, "principal_conductivities_W_per_m_K": [4.9, 6.5, 6.7], "isotopically_pure_conductivity_W_per_m_K": 6.0, "conductivity_in_100_nm_grains_W_per_m_K": 4.5, "conductivity_by_axis_within_one_100_nm_grain_W_per_m_K": {"a": 4.1, "b": 4.9, "c": 5.1}, "frequency_below_which_heat_is_carried_in_100_nm_grains_cm-1": {"50%": 88, "90%": 270}, "percent_of_heat_by_the_lowest_three_branches_in_100_nm_grains": 74, "lattice_thermal_diffusivity_mm2_per_s": 1.7, "isochoric_heat_capacity_MJ_per_m3_K": 3.47, "heat_carriers": {"median_free_path_nm": 26, "median_speed_km_per_s": 3.4, "median_lifetime_ps": 6.7, "percent_of_heat_capacity_that_carries_half_the_heat": 0.77}, "frequency_below_which_heat_is_carried_cm-1": {"50%": 76, "90%": 228}, "percent_of_heat_by_frequency_cm-1": {"0 to 50": 25, "50 to 100": 44, "100 to 150": 15, "150 to 200": 4, "200 to 250": 3, "250 to 300": 2, "300 to 350": 2, "over 350": 4}, "percent_of_heat_by_branch": {"1": 25, "2": 36, "3": 21, "4": 2, "5": 1, "6": 1, "7 to 42": 14}, "modes_that_carry_the_most_heat": [{"branch": 3, "at": "q = (0, 1/7, 0)", "equivalent_wavevectors": 2, "frequency_cm-1": 61, "speed_km_per_s": 7.1, "lifetime_ps": 14, "percent_of_heat": 2.8}, {"branch": 2, "at": "q = (1/5, 0, −1/7)", "equivalent_wavevectors": 2, "frequency_cm-1": 31, "speed_km_per_s": 3.6, "lifetime_ps": 52, "percent_of_heat": 2.7}, {"branch": 2, "at": "q = (0, 1/7, 0)", "equivalent_wavevectors": 2, "frequency_cm-1": 33, "speed_km_per_s": 3.9, "lifetime_ps": 42, "percent_of_heat": 2.5}, {"branch": 3, "at": "q = (1/5, 0, −1/7)", "equivalent_wavevectors": 2, "frequency_cm-1": 61, "speed_km_per_s": 6.9, "lifetime_ps": 13, "percent_of_heat": 2.4}, {"branch": 3, "at": "q = (1/5, 1/7, 0)", "equivalent_wavevectors": 4, "frequency_cm-1": 78, "speed_km_per_s": 6.8, "lifetime_ps": 7.5, "percent_of_heat": 2.2}, {"branch": 1, "at": "q = (1/5, 1/7, −1/7)", "equivalent_wavevectors": 4, "frequency_cm-1": 43, "speed_km_per_s": 3.7, "lifetime_ps": 25, "percent_of_heat": 2.2}, {"branch": 1, "at": "q = (1/5, 0, 0)", "equivalent_wavevectors": 2, "frequency_cm-1": 25, "speed_km_per_s": 3.5, "lifetime_ps": 56, "percent_of_heat": 2.2}, {"branch": 2, "at": "q = (1/5, 0, 0)", "equivalent_wavevectors": 2, "frequency_cm-1": 25, "speed_km_per_s": 3.4, "lifetime_ps": 56, "percent_of_heat": 2.1}], "heat_capacity_weighted_anharmonic_linewidth_percent_of_frequency": 3.4, "cubic_forces_at_classical_thermal_displacements_percent_of_harmonic": 23, "four_phonon_percent_of_heat_carrying_phonons_scattering": 7, "tunnelling_percent_of_conductivity": 11}, "ground_state": {"method": "r²SCAN+U", "program": "dft", "energy_above_hull_meV_per_atom": 12, "magnetic_order": "antiferromagnetic", "kind_of_order_is_decided_in_this_method": false}, "notes_on_the_results": {"notes": ["The direction of the lowest principal value lies 4° from the normal to b and c.", "The forces are those of the antiferromagnetic state that was calculated, at 0 K. Its spins or orbitals then have less symmetry than the crystal, so the fit averages the force constants over their domains, and misses the harmonic forces by 2.8%. Heat that the spins carry is left out, and so is their scattering of phonons. That scattering would lower the lattice's part, above all where the spins are disordered. In our test at 300 K, MnF₂, MnO and MnTe, and NiO and Fe₂O₃ with a U, came out at 0.7 to 1.4 times their measured conductivities, but Cr₂O₃ at 3.4 times.", "The conductivity would be 7% higher without four-phonon scattering, and 1% lower in the relaxation-time approximation.", "Our own correction for the longest sound waves, which phono3py's mesh samples poorly, gives 13% of the conductivity.", "The grains' walls are taken to scatter every phonon. The conductivity in grains includes 0.64 W/(m K) of tunnelling, which was calculated again with the walls' scattering added to the modes' widths. The values by axis within one grain include tunnelling.", "Tunnelling isn't calculated again for the mean values without four-phonon scattering and with one isotope of each element, but is held at 0.64 W/(m K).", "By the fitted force constants, the lowest optical mode at Γ is 140 cm⁻¹, with 81% of its kinetic energy on Mn (62% on Mn2) and 15% on O; and the lowest mode of the waves that double the cell, at q = (1/2, 1/2, 0), is 80 cm⁻¹, with 53% of its kinetic energy on Mn (21% on Mn3 and 18% on Mn2), 29% on O (17% on O3) and 17% on Cr. A mode can be low because its atoms are heavy, so these shares needn't show which atom is held most loosely.", "A separate calculation of its harmonic spectrum, by frozen waves, found no imaginary mode at its own wavevectors.", "The remaining notes are on the crystal's structure and ground state.", "The magnetic order is undecided, since the lowest states are too close to rank with confidence.", "The gap depends on the order: in r²SCAN+U and on the same k-points, another state, with a net moment of 1.0 μB per formula unit, has a gap that is 0.16 eV narrower."]}, "run_times": {"this_property": ["Drawing of randomly displaced supercells: 3 s on 4 vCPUs (AMD EPYC).", "r²SCAN+U single point, 54 runs (spin-polarised): from 40 s (84 atoms, 2×2×2 k-mesh) to 4.2 min (140 atoms, 12 k-points) on 16 vCPUs (AMD EPYC), summing to 88 min.", "PBEsol+U single point, 2 runs (28 atoms, 36 k-points, spin-polarised): 24 to 45 s each on 4 vCPUs (AMD EPYC).", "PBEsol+U single point (28 atoms, 140 k-points, spin-polarised): 31 s on 16 vCPUs (AMD EPYC).", "PBEsol+U search for the lowest filling of the orbitals (28 atoms, 8 k-points, spin-polarised, light settings): 13 s on 4 vCPUs (AMD EPYC).", "PBEsol+U relaxation (28 atoms, 36 k-points, spin-polarised, 5 steps): 21 s on 16 vCPUs (AMD EPYC).", "PBEsol+U single point with band energies, 3 runs (28 atoms, 140 k-points, spin-polarised): from 30 s (bands at 10 k-points) to 50 s (bands at 77 k-points) on 16 vCPUs (AMD EPYC), summing to 2.1 min.", "PBEsol+U DFPT permittivity and Born charges with their ground state (28 atoms, 72 k-points, further k-points of its own for the field's response, spin-polarised): 1.7 min on 16 vCPUs (AMD EPYC).", "phono3py and FourPhonon, phonon Boltzmann transport with three-phonon scattering and randomly sampled four-phonon processes, after a fit of force constants to given forces (14 atoms, 490 three-phonon q-points): 5.1 min on 16 vCPUs (AMD EPYC).", "Together these used 26 vCPU-hours."]}}